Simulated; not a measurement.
{"series": "Zn on Si's site in 3C-SiC, at each charge, as a scatterer of heat", "what_changes": "the charge", "about": "These values are gathered from the members' own records, and the series may have further members that aren't given here. A pair of members is compared in the methods that have both. The methods disagree on it if two put it in opposite orders, each by more than any stated margin, and it's otherwise too close to tell if one is within that margin. Signs are counted likewise. A percentage is null where the mean size is within the margin. Agreement between methods doesn't show that they're right.", "quantities": [{"quantity": "the thermal resistivity that 1e20 defects per cm³ add at 300 K, in m K/kW", "methods_and_checks": ["Each value is from VASP's force constants in that method, our T-matrix for one defect, and phono3py's Boltzmann equation, with our own sum over the three lowest branches. HSE06 and PBEsol take part of their force constants from r²SCAN, so the three aren't independent. Scattering by free carriers is left out, and for dopants that give them the measured added resistivity is typically four times r²SCAN's. For other impurities r²SCAN's is typically off by a factor of 1.6, either way. Both missed our pass mark of 1.5. Defects nearly always lower the conductivity, so the tally of signs says little here."], "members": [{"member": "a charge of 0", "note": "It's rough in every method, for a reason that its own record gives.", "r²SCAN": 3.73, "HSE06": 3.74, "PBEsol": 3.97}, {"member": "a charge of −2", "r²SCAN": 2.44, "HSE06": 2.44, "PBEsol": 2.71}], "agreement": {"all methods": {"on_each_member's_sign": {"agree": 2, "disagree": 0}, "on_each_pair's_order": {"agree": 1, "disagree": 0}}, "HSE06 against r²SCAN": {"on_each_member's_sign": {"agree": 2, "disagree": 0}, "on_each_pair's_order": {"agree": 1, "disagree": 0}, "mean_difference": 0.005, "mean_absolute_difference_as_percent_of_the_mean_size": 0.2, "mean_absolute_difference_in_changes_between_members_as_percent_of_their_mean_size": 0.8}, "PBEsol against r²SCAN": {"on_each_member's_sign": {"agree": 2, "disagree": 0}, "on_each_pair's_order": {"agree": 1, "disagree": 0}, "mean_difference": 0.255, "mean_absolute_difference_as_percent_of_the_mean_size": 8.3, "mean_absolute_difference_in_changes_between_members_as_percent_of_their_mean_size": 2.3}}}, {"quantity": "the fall in the conductivity, as a mean over directions, at 300 K with 1e20 defects per cm³, in per cent", "methods_and_checks": ["Each value is from VASP's force constants in that method, our T-matrix for one defect, and phono3py's Boltzmann equation, with our own sum over the three lowest branches. HSE06 and PBEsol take part of their force constants from r²SCAN, so the three aren't independent. Scattering by free carriers is left out, and for dopants that give them the measured added resistivity is typically four times r²SCAN's. For other impurities r²SCAN's is typically off by a factor of 1.6, either way. Both missed our pass mark of 1.5. Defects nearly always lower the conductivity, so the tally of signs says little here."], "members": [{"member": "a charge of 0", "note": "It's rough in every method, for a reason that its own record gives.", "r²SCAN": 64.0, "HSE06": 65.9, "PBEsol": 64.7}, {"member": "a charge of −2", "r²SCAN": 53.8, "HSE06": 55.8, "PBEsol": 55.7}], "agreement": {"margin": 1.0, "all methods": {"on_each_member's_sign": {"agree": 2, "disagree": 0}, "on_each_pair's_order": {"agree": 1, "disagree": 0}}, "HSE06 against r²SCAN": {"on_each_member's_sign": {"agree": 2, "disagree": 0}, "on_each_pair's_order": {"agree": 1, "disagree": 0}, "mean_difference": 1.95, "mean_absolute_difference_as_percent_of_the_mean_size": 3.3, "mean_absolute_difference_in_changes_between_members_as_percent_of_their_mean_size": 1.0}, "PBEsol against r²SCAN": {"on_each_member's_sign": {"agree": 2, "disagree": 0}, "on_each_pair's_order": {"agree": 1, "disagree": 0}, "mean_difference": 1.3, "mean_absolute_difference_as_percent_of_the_mean_size": 2.2, "mean_absolute_difference_in_changes_between_members_as_percent_of_their_mean_size": 11.8}}}, {"quantity": "the guest's mean stiffness against being moved alone, as a change in per cent from that of the atom that it replaces", "methods_and_checks": ["Each value is from VASP's force constants in that method, our T-matrix for one defect, and phono3py's Boltzmann equation, with our own sum over the three lowest branches. HSE06 and PBEsol take part of their force constants from r²SCAN, so the three aren't independent. Scattering by free carriers is left out, and for dopants that give them the measured added resistivity is typically four times r²SCAN's. For other impurities r²SCAN's is typically off by a factor of 1.6, either way. Both missed our pass mark of 1.5."], "members": [{"member": "a charge of 0", "note": "It's rough in every method, for a reason that its own record gives.", "r²SCAN": -64.0, "HSE06": -65.0, "PBEsol": -61.0}, {"member": "a charge of −2", "r²SCAN": -50.0, "HSE06": -51.0, "PBEsol": -50.0}], "agreement": {"margin": 2.0, "all methods": {"on_each_member's_sign": {"agree": 2, "disagree": 0}, "on_each_pair's_order": {"agree": 1, "disagree": 0}}, "HSE06 against r²SCAN": {"on_each_member's_sign": {"agree": 2, "disagree": 0}, "on_each_pair's_order": {"agree": 1, "disagree": 0}, "mean_difference": -1.0, "mean_absolute_difference_as_percent_of_the_mean_size": 1.8, "mean_absolute_difference_in_changes_between_members_as_percent_of_their_mean_size": 0.0}, "PBEsol against r²SCAN": {"on_each_member's_sign": {"agree": 2, "disagree": 0}, "on_each_pair's_order": {"agree": 1, "disagree": 0}, "mean_difference": 1.5, "mean_absolute_difference_as_percent_of_the_mean_size": 2.6, "mean_absolute_difference_in_changes_between_members_as_percent_of_their_mean_size": 21.4}}}]}